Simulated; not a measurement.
{"fragment": "SiH3Cl", "formula": "SiH3Cl", "covered_by": "Cl*, 10 in the cell, or 8.5 a nm²", "face": "CoSi(100)", "about": "Part of a network of reactions for the thermal atomic layer deposition of CoSi on itself. The slab was cut from the crystal at rev-vdW-DF2's lattice (a = 4.419 Å), and is 7.5 Å thick, with its lowest 50% of atoms held and Co and Si outermost. In rev-vdW-DF2 it had the lowest surface energy, by only 1 to 3%, of 29 endings of 6 low-index faces that aren't polar, each in its smallest cell, at chemical potentials midway between those of the film's equilibria with its two neighbouring solids. In rev-vdW-DF2's tests of this slab with Cl, CO and an adatom, a finer k-mesh than the energies' moved an energy of adsorption by up to 0.008 eV (0.5%), a wider cell (where the site was the same) by 0.005 eV (0.3%), and more held layers by 0.01 eV (0.7%), where the percentages are of those energies' mean size. The clean slab has no moment in rev-vdW-DF2, but r²SCAN+rVV10 has a magnetic state that is 20 meV an atom lower, which isn't used.", "method": "Plane-wave PAW DFT in our DFT code. rev-vdW-DF2 made the structures and vibrations, from starts that learned potentials proposed, and r²SCAN+rVV10, optB88-vdW and RPBE are single points on those structures. optB88-vdW is close kin to rev-vdW-DF2, so their agreement shows little. RPBE has no dispersion, so it binds large fragments too weakly, to the slab and to each other. A star marks what is adsorbed. Energies are electronic, with no zero-point energy unless they say so. PET-MAD ran with D3 dispersion. The slab is Co48Si48, with its lowest 48 atoms held, in a cell of 1.17 nm² by 27.5 Å, with a dipole correction. Its k-mesh is 2×2 shifted for structures and 3×3 for energies, which are extrapolated from a Gaussian smearing of 0.2 eV. Each energy had a search for lower electronic states. rev-vdW-DF2's also tested for a magnet, and the other methods have spin only where it found one. In a bond or a structure the slab's atoms are marked (s) and the layer's (l), and z is from the slab's highest atom under the layer alone. Atoms count as bonded within 1.22 times the sum of their covalent radii plus 0.1 Å, and hollows of different stacking aren't told apart. Wavenumbers are with the slab held still, so by the reduced mass the stretch of a bond to one of its atoms is too low, by up to about half where that atom is much the lighter. The layer is held still too, so the stretch of a heavy atom's bond to one of its light atoms can be several times too low. The layer's copies are spectators, and whatever the equation names is added to them. Every structure has that same count, which stay whole on the slab but are arranged anew, and its energy is taken against the layer alone, as its own search arranged it, which needn't be the lowest way. What is added can squeeze the spectators into the rest of a small cell, which can cost more than on a wide face at this coverage. Only a metal atom that is added, bare or in a complex, may bond to spectators, and not if one of its ligands is their like. Any other bond to one counts as another species, and so as another step. Whether such a layer would form, or last at a process's temperature, isn't tested here.", "the_layer_alone_in_rev-vdW-DF2": {"copies_by_their_bonds": {"Cl to 1 Co and 1 Si": 8, "Cl to 1 Si": 2}, "it_rebuilds_the_face": "It moves atoms of the slab by up to about 1.1 Å."}, "known_errors": ["Against 9 binding energies of H, O and small molecules on Ru, Rh and Ir, derived from measurements, the mean absolute error was 0.33 eV (29% of the mean size) in rev-vdW-DF2, 0.49 (43%) in r²SCAN+rVV10, 0.33 (29%) in optB88-vdW and 0.29 (25%) in RPBE. In rev-vdW-DF2, all of them were too strong. RPBE's error is mostly that of NH₃ and two alkanes, which it binds too weakly or not at all. In rev-vdW-DF2, 7 differences between them of over 0.2 eV (0.61 on average) were 25% off, and 100% had the right sign. So rev-vdW-DF2 missed our pass mark (0.2 eV and 25%, with differences under 50% off and 85% right in sign). Trends between faces are barely tested. No measured case had a halogen, a precursor or a large ligand, or was on Mo or a compound.", "That check is of clean faces. Among spectators only two values were checked, water's binding among O on Ru and CO's barrier to burning among O on Rh (with 0.44 of a layer, against the measured 0.5), and the mean absolute error was 0.18 eV (20% of the mean size) in rev-vdW-DF2, 0.33 (37%) in r²SCAN+rVV10, 0.18 (21%) in optB88-vdW and 0.27 (30%) in RPBE. These are too few for a pass.", "A lower arrangement may exist. A fragment that is no step's reactant has seldom had such a start.", "Of 161 random states and tops on covered faces, a search twice as long from another seed found one lower by over 0.1 eV for 29 (18%), by 1.12 eV at most, and only a higher one for 25. It found one for 1 of the 2 that had none.", "In 14 random cases with no spin in the narrower cells, VASP's r²SCAN+rVV10 gave the saddles' heights over their two ends within 0.008 eV of this program's on average (1.0% of their mean size), and 0.04 eV at worst."], "search": "The learned potential PET-MAD relaxed 112 starts, and then 96 changes to the lowest. The starts brought the free molecule down onto the layer or into a hole in it, or took its poses from the clean face, so a lower form may lie behind a barrier. Some were set aside, as one of the slab's atoms left its site (5 starts); it broke up (2 starts); it bonded to a spectator (1 start). Another learned potential relaxed the lowest again. DFT relaxed 5 of the proposed structures.", "reaction": "SiH3Cl(g) → SiH3Cl*", "its_energy_eV": {"covered": {"rev-vdW-DF2": -0.28, "r²SCAN+rVV10": -0.28, "optB88-vdW": -0.37, "RPBE": 0.13, "range": "0.50 eV, 189% of their mean size (0.09 eV without RPBE)", "signs": "differ, but only by RPBE's"}, "clean": {"rev-vdW-DF2": -1.57, "r²SCAN+rVV10": -1.78, "optB88-vdW": -1.49, "RPBE": -0.74}}, "rise_from_the_clean_face_eV": {"rev-vdW-DF2": 1.29, "r²SCAN+rVV10": 1.5, "optB88-vdW": 1.12, "RPBE": 0.87, "range": "0.63 eV, 53% of their mean size (0.38 eV without RPBE)", "signs": "agree"}, "in_rev-vdW-DF2": {"bonded": "it lies clear of the slab", "bonded_on_the_clean_face": "Si to 1 Co; H to 1 Co; Cl to 1 Co", "bonds_to_the_slab_Å": "none, and the nearest contact is 4.07 Å", "own_bonds_Å": {"Si1–H2": 1.49, "Si1–H3": 1.49, "Si1–H4": 1.49, "Si1–Cl5": 2.08}, "bader_charge_e": 0.01, "bader_charges_e": {"Si1": 2.69, "H2": -0.64, "H3": -0.65, "H4": -0.64, "Cl5": -0.75}, "work_function_eV": {"the_layer_alone": 5.66, "with_it": 5.63}, "wavenumbers_cm-1": "17 32 49 51 67 110 513 636 645 914 923 927 2181 2195 2204", "to_the_nearest_spectators_Å": ["H4–Cl(l) 3.10", "H4–Cl(l) 3.18", "Cl5–Cl(l) 3.56"], "structure_Å": "Si1 0.00 0.00 4.17; H2 -1.14 -0.92 4.40; H3 0.97 -0.06 5.29; H4 0.67 -0.31 2.88; Cl5 -0.73 1.94 4.07; Cl(l) 0.14 -2.81 1.12; Cl(l) 3.43 -0.96 1.44; Cl(l) -0.27 1.58 0.56"}, "notes": ["SiH3Cl* is bound differently on the clean face (Si to 1 Co; H to 1 Co; Cl to 1 Co), so the two faces' values are of unlike states."], "doubts": ["Some of these results are doubtful; see the notes after them."], "notes_on_the_results": {"doubts": ["SiH3Cl*, with the layer, moves an atom of the slab by about 1.15 Å, so it doesn't simply lie on the face as that was cut.", "In rev-vdW-DF2 1 of 5 starts of SiH3Cl* didn't stay as they were. The lowest of those became SiH2Cl* + H*, 0.50 eV above the given state, which may be short-lived.", "On PET-MAD 18 of 40 starts of SiH3Cl* on the clean face broke up, so it may split as it lands. Its state is only the lowest that stayed whole."]}, "run_times": ["a search for a fragment's layers with the learned potential PET-MAD (114 atoms): 3,923 s on 16 vCPUs (AMD EPYC).", "anneals by molecular dynamics, and relaxations with a learned potential, and not DFT (106 atoms): 85 s on one shared H100.", "relaxations with a learned potential, and not DFT, 2 runs (106 to 111 atoms): 1 to 3 s each on one shared H100.", "rev-vdW-DF2 relaxation of a slab in our DFT code, 9 runs (106 to 111 atoms): 66 to 297 s each on 16 vCPUs (AMD EPYC, Intel Xeon).", "rev-vdW-DF2 single point on a slab in our DFT code, with a search for lower electronic states, 6 runs (106 to 111 atoms): 36 to 1,283 s each on 16 vCPUs (AMD EPYC, Intel Xeon).", "a search for a fragment's poses with the learned potential PET-MAD (101 atoms): 485 s on 16 vCPUs (AMD EPYC).", "a search for a fragment's poses among spectators with the learned potential PET-MAD (111 atoms): 1,514 s on 16 vCPUs (AMD EPYC).", "r²SCAN+rVV10 single point on a slab in our DFT code, with a search for lower electronic states, 4 runs (106 to 111 atoms): 188 to 384 s each on 16 vCPUs (AMD EPYC, Intel Xeon).", "optB88-vdW single point on a slab in our DFT code, with a search for lower electronic states, 4 runs (106 to 111 atoms): 56 to 114 s each on 16 vCPUs (AMD EPYC, Intel Xeon).", "RPBE single point on a slab in our DFT code, with a search for lower electronic states, 4 runs (106 to 111 atoms): 47 to 83 s each on 16 vCPUs (AMD EPYC, Intel Xeon).", "rev-vdW-DF2 force constants of an adsorbate by finite differences in our DFT code (111 atoms): 704 s on 16 vCPUs (Intel Xeon).", "rev-vdW-DF2 relaxation with a molecule's height held in our DFT code, with the learned potential PET-MAD choosing the steps, 2 runs (111 atoms): 223 to 294 s each on 16 vCPUs (Intel Xeon)."]}